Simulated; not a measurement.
{"formula": "PrCrGe3", "space_group": "P6_3/mmc", "property": "phonon-limited electrical resistivity", "method": {"name": "An attempt at harmonic phonons and their coupling to each spin's electrons by linear response in PBEsol, without spin–orbit coupling, and then at the Boltzmann equation with the spins held as they came out, whose result our own script scales to the converged plasma energies", "program": "our DFT code"}, "notes": ["Magnons and disorder of the spins are left out. They add to the resistivity and mix the two spins' currents, the more so the nearer the ordering temperature is, which isn't calculated here. The 4f electrons of Pr are held in the core, so their moments neither scatter the carriers here nor count in telling which spin is the majority.", "These numbers are for spins that are held in order, which can itself make directions differ. If the real crystal orders only below 300 K, or not at all, then at 300 K its current isn't polarised, and any disordered moments may scatter more than the phonons do.", "It's in PBEsol since we don't run r²SCAN's linear response on magnets.", "The remaining notes are on the crystal's structure and ground state.", "Pr is calculated as trivalent, with its 4f electrons held in the core, so their moment and levels are left out. Its PAW file is pslibrary's, regenerated with an added f projector that was set by agreement with VASP.", "r²SCAN puts the magnetic metals Cr, Fe and Co too low in energy beside many of their compounds, so one that has been made can seem unstable, most of all where that element is among its competing phases.", "r²SCAN can give a metal moments that are too large, or that the real one lacks, and can choose the wrong order."], "caution": "Some of these results are doubtful; see the notes after them.", "structure": {"cell": {"a": 6.173, "c": 5.908}, "sites": [["Pr", "2c", "1/3", "2/3", 0.25], ["Cr", "2a", 0, 0, 0], ["Ge", "6h", 0.8045, 0.609, 0.25]], "relaxed_in": "r²SCAN", "starting_structure": "a measured one from the Crystallography Open Database"}, "values": {"resistivity_300K_microohm_cm": null}, "measured": ["The measured Curie temperature of its Cr atoms is 95 K, from specific heat and magnetisation, on a polycrystal (Synoradzki et al., “Magnetocaloric properties of polycrystalline compound PrCrGe₃”)."], "ground_state": {"method": "r²SCAN", "program": "our DFT code", "energy_above_hull_meV_per_atom": 46, "magnetic_order_without_4f_moments": "antiferromagnetic"}, "notes_on_the_results": {"notes": ["No value is given. PBEsol loses or turns 47% of its moments, so the response would be of another state than the ground state's. Either state may be the real one.", "The run's numbers follow all the same. They may be far off.", "Our DFT code relaxed the crystal again in PBEsol, starting from the ground state's magnetic order, where its volume is 6.4% smaller and its cell's proportions change by 4%. The moments within its atoms' spheres are 47% below the ground state's. Linear response gave its harmonic phonons and their coupling to each spin's electrons, on a mesh that stands for a supercell 11 Å wide.", "With the spins held as they came out, the Boltzmann equation gives a perfect crystal 115 μΩ cm from phonons at 300 K, as the inverse of its mean conductivity. It is 110 in the plane of a and b, and 129 along c. The mean free path, weighted by the current, is 4.33 nm.", "Carriers, in PBEsol: those of each spin have a plasma energy of 1.51 eV and 0.26 states per eV per atom, with λ = 0.52 and λ_tr = 0.49. λ_tr counts each collision by how much it turns the current.", "The two spins conduct alike along every direction, so the current isn't polarised.", "By Drude's formula, the resistivity is scaled from the plasma energies on the Fermi surface's mesh to the converged ones. On half as many points along each axis of that mesh, it differs by up to 27%. For a spin that carries much of the current, the density of states on the mesh for the Fermi surface is 4% above the converged one, so λ is probably about as much too high. The phonons' own mesh wasn't refined. At q = (0, 0, 0.25) and q = (0.5, 0, 0.25) in the reciprocal axes of the cell that is given, where a distortion would double the magnetic cell, the phonons are merely interpolated, so an instability there could be missed."], "on_the_method": {"known_error": "It leaves out magnons and disorder of the spins, and in our tests it gave 0.24 to 0.79 times the measured resistivities of seven magnets that are ordered at 300 K, and Fe's current a polarisation of 21%, against 77% measured in a film (arXiv:2412.20531), but no crystal in those tests has 4f moments. Those runs had passed the checks that this one failed."}}, "run_times": {"this_property": ["Our DFT code, PBEsol single point (20 atoms, 32 k-points, spin-polarised): 27 s on 4 vCPUs (Intel Xeon).", "Our DFT code, PBEsol single point (20 atoms, 320 k-points, spin-polarised): 32 s on 16 vCPUs (Intel Xeon).", "Our DFT code, PBEsol relaxation (20 atoms, 144 k-points, spin-polarised, 5 steps): 2.4 min on 16 vCPUs (Intel Xeon).", "Our DFT code, PBEsol DFPT electron–phonon coupling with its ground state and Boltzmann resistivity (20 atoms, 108 k-points, 4-point q-mesh, 2,048-point fine k- and q-mesh, spin-polarised): 2.5 h on 60 vCPUs (Intel Xeon).", "Together these used 154 vCPU-hours."]}}